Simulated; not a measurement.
{"formula": "Cr2Ni3Pt4", "space_group": "C2/m", "property": "Bader charges", "method": {"name": "r²SCAN, with Bader's analysis of the density", "program": "our DFT code", "known_error": "In our tests on over 100 crystals, our DFT code's and VASP's mean charges of an element differed by 0.01 e in the median, and by about 0.3 e at most, in perchlorates, where our DFT code's match a calculation with all the electrons."}, "notes": ["Sites are numbered by element in the order of the structure's list, and are given only where an element's atoms differ by 0.05 e or more.", "A Bader charge is not an oxidation state: in a salt it's usually smaller, and in an alloy it also counts how the atoms share the space.", "Our own script averages the atoms' charges, and gives any maximum of the density on a bond between two like atoms of a non-metal or metalloid to those atoms.", "Electrons between the atoms, as in an electride, count as an atom's unless the density has a maximum there.", "The values leave out spin–orbit coupling.", "The remaining notes are on the crystal's structure and ground state.", "r²SCAN puts the magnetic metals Cr, Fe and Co too low in energy beside many of their compounds, so one that has been made can seem unstable, most of all where that element is among its competing phases.", "r²SCAN can give a metal moments that are too large, or that the real one lacks, and can choose the wrong order."], "values": {"mean_charges_e": {"Cr": 1.09, "Ni": 0.17, "Pt": -0.67}, "charges_of_unlike_sites_e": {"Ni1": 0.25, "Ni2": 0.13}, "mean_basin_volumes_Å3": {"Cr": 9.5, "Ni": 10.7, "Pt": 17.1}}, "structure": {"cell": {"a": 8.356, "b": 3.798, "c": 7.934, "beta": 107.94}, "sites": [["Cr", "4i", 0.3275, 0, 0.7715], ["Ni", "2a", 0, 0, 0], ["Ni", "4i", 0.3366, 0, 0.4516], ["Pt", "4i", 0.0106, 0, 0.3364], ["Pt", "4i", 0.3357, 0, 0.1112]], "relaxed_in": "r²SCAN", "starting_structure": "a calculated one from the Alexandria database"}, "ground_state": {"method": "r²SCAN", "program": "our DFT code", "energy_above_hull_meV_per_atom": 53, "magnetic_order": "antiferromagnetic"}, "run_times": {"this_property": ["Our DFT code, r²SCAN single point with Bader charges (18 atoms, 400 k-points, spin-polarised): 85 s on 16 vCPUs (AMD EPYC)."]}}